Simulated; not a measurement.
{"formula": "Cu2HgSiTe2Se2", "space_group": "C2", "property": "Seebeck coefficient against doping and temperature", "of": {"carriers": "electrons"}, "method": {"name": "Boltzmann equation at a constant relaxation time, on r²SCAN's bands with spin–orbit coupling and without rVV10", "program": "The DFT code and BoltzTraP2 26.3.1", "known_error": "In our tests on 18 doped crystals with gaps under 1 eV in r²SCAN, it missed 76 measured coefficients by 24 μV/K in the median, and nine in ten by under 100."}, "notes": ["BoltzTraP2 interpolated the bands from 371 k-points that symmetry leaves distinct, and misses further points near the edges by about 1 meV.", "The undoped values hang on the gap, and the coefficient above all on the assumption that electrons and holes have the same relaxation time. At 300 K they hold only for a perfect crystal, since a real one's defects can outnumber so few carriers.", "Each mass is that of one parabolic band with as many electrons and the same conductivity or Seebeck coefficient. Those are of the electrons alone, and count the undoped crystal's own among them.", "The values without an axis are for grains of all orientations side by side. In so low a symmetry the axes are the conductivity's principal ones, which are found anew at each doping and temperature.", "While one sign of carrier conducts, the coefficient depends on how the relaxation time changes with energy, and not on its length. The second set of values has scattering in proportion to the density of states, which in doped crystals missed measurements by more, nearly always falling short, and sometimes had the wrong sign.", "Doping only moves the Fermi level in the static crystal's bands, which is crude at 10²¹ per cm³. Phonon drag and polarons are left out, and whether the crystal can be so doped or so heated isn't calculated.", "The remaining notes are on the crystal's structure and ground state.", "r²SCAN+rVV10 puts Cu's and Ag's filled d levels too high, so such a compound's gap is typically 0.6 to 1.1 eV too narrow, and can close."], "caution": "Some of these results are doubtful; see the notes after them.", "values": {"net_doping_per_cm3": [1e+18, 1e+19, 1e+20, 1e+21], "seebeck_coefficient_microvolt_per_K": {"300 K": [-184, -119, -56, null], "600 K": [-210, -212, -106, null], "900 K": [-145, -208, -149, null]}, "seebeck_coefficient_with_scattering_by_density_of_states_microvolt_per_K": {"300 K": [-93, 21, -17, null], "600 K": [-147, -47, -22, null], "900 K": [-117, -91, -32, null]}, "seebeck_coefficient_by_axis_microvolt_per_K": {"best conducting": {"300 K": [-175, -128, -58, null], "600 K": [-168, -224, -112, null], "900 K": [-135, -227, -157, null]}, "second": {"300 K": [-191, -124, -58, null], "600 K": [-239, -221, -112, null], "900 K": [-173, -220, -157, null]}, "third": {"300 K": [-188, -100, -45, null], "600 K": [-231, -180, -84, null], "900 K": [-117, -153, -114, null]}}, "conductivity_over_relaxation_time_1e18_per_ohm_m_s": {"300 K": [0.31, 2.0, 13, null], "600 K": [0.43, 1.7, 12, null], "900 K": [1.4, 2.0, 11, null]}, "conductivity_over_relaxation_time_by_axis_1e18_per_ohm_m_s": {"best conducting": {"300 K": [0.35, 2.2, 15, null], "600 K": [0.49, 1.9, 15, null], "900 K": [1.7, 2.4, 14, null]}, "second": {"300 K": [0.32, 2.2, 15, null], "600 K": [0.46, 1.9, 14, null], "900 K": [1.6, 2.4, 13, null]}, "third": {"300 K": [0.27, 1.6, 7.4, null], "600 K": [0.33, 1.3, 6.8, null], "900 K": [1.0, 1.4, 5.9, null]}}, "undoped_seebeck_coefficient_microvolt_per_K": {"300 K": -197, "600 K": -150, "900 K": -133}, "undoped_seebeck_coefficient_with_scattering_by_density_of_states_microvolt_per_K": {"300 K": -318, "600 K": -166, "900 K": -120}, "undoped_seebeck_coefficient_by_axis_microvolt_per_K": {"best conducting": {"300 K": -68, "600 K": -71, "900 K": -117}, "second": {"300 K": -261, "600 K": -188, "900 K": -161}, "third": {"300 K": -362, "600 K": -227, "900 K": -112}}, "undoped_conductivity_over_relaxation_time_1e18_per_ohm_m_s": {"300 K": 0.019, "600 K": 0.35, "900 K": 1.4}, "undoped_conductivity_over_relaxation_time_by_axis_1e18_per_ohm_m_s": {"best conducting": {"300 K": 0.026, "600 K": 0.42, "900 K": 1.6}, "second": {"300 K": 0.018, "600 K": 0.36, "900 K": 1.6}, "third": {"300 K": 0.013, "600 K": 0.26, "900 K": 0.98}}, "undoped_carriers_of_each_sign_per_cm3": {"300 K": 4.2e+16, "600 K": 1.3e+18, "900 K": 7.4e+18}, "fermi_level_above_the_conduction_band_bottom_eV": {"300 K": [0.04, 0.14, 0.3, null], "600 K": [-0.01, 0.09, 0.28, null], "900 K": [0.0, 0.04, 0.25, null]}, "conductivity_mass_in_electron_masses": {"300 K": [0.091, 0.14, 0.22, null], "600 K": [0.14, 0.17, 0.24, null], "900 K": [0.2, 0.21, 0.26, null]}, "seebeck_mass_in_electron_masses": {"300 K": [0.084, 0.21, 0.41, null], "600 K": [0.19, 0.26, 0.42, null], "900 K": [0.32, 0.34, 0.44, null]}, "highest_power_factor_over_relaxation_time_1e10_W_per_m_K2_s": {"300 K": 4.2, "600 K": 14, "900 K": 26}, "doping_at_that_power_factor_per_cm3": {"300 K": 5e+19, "600 K": 1e+20, "900 K": 2e+20}, "seebeck_coefficient_at_that_power_factor_microvolt_per_K": {"300 K": -78, "600 K": -103, "900 K": -117}, "with_a_coefficient_of_at_least_100_microvolt_per_K": {"highest_power_factor_over_relaxation_time_1e10_W_per_m_K2_s": {"300 K": 3.9}, "doping_at_that_power_factor_per_cm3": {"300 K": 2e+19}, "seebeck_coefficient_at_that_power_factor_microvolt_per_K": {"300 K": -100}}, "gap_of_these_bands_eV": 0.19}, "structure": {"cell": {"a": 12.661, "b": 5.932, "c": 5.909, "beta": 116.7}, "sites": [["Cu", "4c", 0.2499, 0, 0.2774], ["Hg", "2a", 0, 0.507, 0], ["Si", "2b", 0, 0.0332, 0.5], ["Te", "4c", 0.1391, 0.7859, 0.8607], ["Se", "4c", 0.1297, 0.2366, 0.4011]], "relaxed_in": "r²SCAN+rVV10", "starting_structure": "a calculated one from the Open Quantum Materials Database"}, "ground_state": {"method": "r²SCAN+rVV10", "program": "dft", "energy_above_hull_meV_per_atom": 31, "magnetic_order": "none"}, "notes_on_the_results": {"notes": ["The undoped crystal's own electrons and holes change the coefficient by 10 μV/K or more up to 10¹⁸ per cm³ at 600 K and up to 10¹⁹ at 900 K, and the second set's often at heavier doping and lower temperature too. Those values hang on the gap, and on giving electrons and holes the same relaxation time. r²SCAN usually makes a gap too narrow. HSE06 gives these bands a gap of 0.76 eV.", "The bands have a gap of 0.19 eV, against a gap of 0.25 eV without spin–orbit coupling.", "Within 0.3 eV of their bottom, the conduction bands have minima at Γ (one valley) and at the zone-boundary point k = (0.5, 0.5, −0.5) (2 valleys, 0.14 eV higher). Here k is in the reciprocal axes of the conventional cell. Valleys with a barrier of under 15 meV between them count as one.", "A null Seebeck coefficient at one doping is where the Fermi level would lie over 0.5 eV beyond the gap, which wasn't calculated.", "The highest power factor is sought among the dopings of 10¹⁷ to 10²¹ per cm³ that give the coefficient the carriers' own sign, and leave the Fermi level within 0.5 eV of the gap. At 300 K its coefficient is under 100 μV/K in size, so the carriers' own conduction of heat would leave a poor thermoelectric."]}, "run_times": {"this_property": ["r²SCAN single point, 2 runs (8 atoms): 9 s (48 k-points) and 23 s (200 k-points) on 4 vCPUs (AMD EPYC).", "r²SCAN single point with band energies (8 atoms, 135 k-points, bands at 172 k-points): 20 s on 16 vCPUs (AMD EPYC).", "r²SCAN single point with band energies (8 atoms, 135 k-points, bands at 5 k-points): 14 s on 4 vCPUs (AMD EPYC).", "r²SCAN+SOC single point with band energies, 4 runs (8 atoms, 96 k-points): from 26 s (bands at 45 k-points) to 51 s (bands at 140 k-points) on 16 vCPUs (AMD EPYC), summing to 2.6 min.", "BoltzTraP2, band interpolation and Boltzmann transport (8 atoms, 10 bands, 371 irreducible k-points): 17 s on 4 vCPUs (Intel Xeon).", "BoltzTraP2, band interpolation and search for valleys (8 atoms, 10 bands, 371 irreducible k-points): 15 s on 4 vCPUs (Intel Xeon).", "Together these used 53 vCPU-minutes."]}}